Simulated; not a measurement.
{"formula": "SbO(AsO4)", "space_group": "P2_12_12_1", "property": "vacancy", "of": {"defect": "O vacancy", "site": ["O", "4a", 0.1778, 0.6123, 0.2454], "charge": 0}, "method": {"name": "r²SCAN supercell, relaxed in a fixed cell", "program": "dft", "known_error": "In 25 pure metals the vacancy's energy was 0.3 eV from the measured one on average and up to 1.1 eV off, and O's in twelve oxides 0.8 eV and up to 1.9; no alloy or metallic compound was checked, and of magnetic compounds only two oxides, whose O vacancies were 0.3 and 0.9 eV too high."}, "notes": ["It is in a supercell of 84 atoms that repeats every 10.1 Å.", "In the compound the chemical potential of O is at most its element's, and wherever it is lower, the vacancy costs less by as much.", "Only the neutral defect was calculated, though in a crystal with a gap a charged one may cost less.", "An element's sites are numbered in the order in which the structure lists them.", "The values leave out spin–orbit coupling.", "The remaining notes are on the crystal's structure and ground state.", "The gap in r²SCAN is typically 20 to 30% too narrow, by our tests."], "caution": "The crystal's structure or ground state is in some doubt; see the notes after the results.", "values": {"formation_energy_with_its_atom_put_in_its_element_eV": 2.59, "the_same_with_no_atom_moved_eV": 3.19, "element_as": "O₂ molecules", "change_of_net_moment_muB": 0.0}, "structure": {"cell": {"a": 4.923, "b": 8.789, "c": 9.215}, "sites": [["Sb", "4a", 0.1171, 0.152, 0.3972], ["As", "4a", 0.1069, 0.5291, 0.7879], ["O", "4a", 0.0503, 0.5011, 0.9675], ["O", "4a", 0.0797, 0.8243, 0.0283], ["O", "4a", 0.1778, 0.6123, 0.2454], ["O", "4a", 0.1869, 0.0201, 0.8061], ["O", "4a", 0.2226, 0.706, 0.7494]], "relaxed_in": "r²SCAN", "starting_structure": "a calculated one from the Materials Project"}, "ground_state": {"method": "r²SCAN", "program": "dft", "energy_above_hull_meV_per_atom": 0, "magnetic_order": "none"}, "notes_on_the_results": {"notes": ["Of the sites that DFT relaxed, the cheapest is O3.", "Relaxing moves the nearest atoms: 1 As by 0.23 Å inwards; 1 Sb by 0.11 Å outwards.", "The crystal's gap in r²SCAN is 2.82 eV, and the vacancy leaves 2.0 electrons in it, about 0.4 eV above the valence band.", "A learned potential (PET-OMat) gave DFT its first guesses, and found no other low minimum by pushing the atoms around this vacancy. Also relaxed: O4, 0.07 eV higher (its largest move is O's 0.30 Å and its highest filled level lies about 0.4 eV above the valence band); O5, 0.12 eV higher (its largest move is As's 0.25 Å and its highest filled level lies about 0.4 eV above the valence band); O1, 0.18 eV higher (its largest move is As's 0.24 Å and its highest filled level lies about 0.4 eV above the valence band); O2, 0.55 eV higher.", "The remaining notes are on the crystal's structure and ground state.", "Only estimates put some other structures of this formula higher, so one may still be lower. They rest partly on a stored DFT result in the DFT code's r²SCAN+rVV10, shifted by a fit to the scale of the DFT code's r²SCAN, and partly on a structure that a learned potential relaxed, and DFT didn't."]}, "run_times": {"this_property": ["The learned potential PET-OMat, relaxations of a supercell with a vacancy (83 atoms, 5 defect positions): 4.0 min on 16 vCPUs (AMD EPYC).", "r²SCAN relaxation in a fixed cell, 6 runs (6 k-points): from 27 s (83 atoms, 5 steps) to 42 s (84 atoms, 9 steps) on 16 vCPUs (AMD EPYC), summing to 3.2 min.", "r²SCAN single point, 18 runs (83 atoms): from 18 s (6 k-points) to 45 s (18 k-points) on 16 vCPUs (AMD EPYC), summing to 9.8 min.", "r²SCAN single point, 2 runs (28 atoms): 22 s (18 k-points) and 53 s (54 k-points) on 4 vCPUs (AMD EPYC).", "Together these used 4.6 vCPU-hours.", "Its runs, timed or not, include those on the perfect crystal, but not any shared ones behind its element's energy."]}}